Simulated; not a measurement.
{"formula": "LiBiMo2O8", "space_group": "I-4", "property": "refractive index and optical absorption", "method": {"name": "r²SCAN by independent particles, moved to HSE06's gap, without excitons, local fields, phonons or spin–orbit coupling", "program": "dft", "known_error": "In our tests on 54 crystals with direct gaps over 1.2 eV, it missed the refractive index measured below the gap by 3% on average, while Abbe numbers were about a quarter too high, and absorption near the edge was often only half the measured."}, "notes": ["The onsets share the error of HSE06's gap. In our tests on 25 oxides of early transition metals to which it gave 2 to 4 eV, HSE06 missed the measured gap, mostly an edge of absorption, by 0.4 eV on average, and was usually too wide.", "Coordinates of k are in the reciprocal axes of the conventional cell.", "The remaining notes are on the crystal's structure and ground state.", "With spin–orbit coupling a gap in r²SCAN is usually too narrow, so it needn't be nearer the real one than the gap without."], "caution": "Some of these results are doubtful; see the notes after them.", "values": {"refractive_index_at_long_wavelengths": 2.28, "electronic_permittivity": 5.22, "refractive_index_at_589_nm": 2.38, "refractive_index_at_589_nm_by_polarisation": {"across c": 2.42, "along c": 2.3}, "birefringence_at_long_wavelengths": 0.097, "birefringence_at_589_nm": 0.119, "abbe_number": 18, "onset_of_direct_absorption_at_1_per_μm_eV": 4.08, "onset_above_band_gap_eV": 0.54, "onset_of_direct_absorption_at_10_per_μm_eV": 4.08, "direct_absorption_at_589_nm_per_μm": 0, "efficiency_of_an_ideal_solar_cell_0.5_μm_thick_by_direct_absorption_percent": 0.0}, "structure": {"cell": {"a": 5.212, "c": 11.271}, "sites": [["Li", "2a", 0, 0, 0], ["Bi", "2c", 0, 0.5, 0.25], ["Mo", "2b", 0, 0, 0.5], ["Mo", "2d", 0, 0.5, 0.75], ["O", "8g", 0.1519, 0.2554, 0.835], ["O", "8g", 0.1543, 0.7603, 0.4134]], "relaxed_in": "r²SCAN", "starting_structure": "a calculated one from the Open Quantum Materials Database"}, "ground_state": {"method": "r²SCAN", "program": "dft", "energy_above_hull_meV_per_atom": 9, "magnetic_order": "none"}, "notes_on_the_results": {"notes": ["Every transition is moved up by 0.83 eV, which makes the least direct gap 4.08 eV, as in HSE06. The band gap in HSE06 is 3.54 eV, and without phonons nothing is absorbed between the two.", "The transition across r²SCAN's least direct gap, at a point near k = (0.51, 0.22, 0.33), is allowed: its Kane energy 2|p|²/m is 1.14 eV, as a mean over polarisations (1.7 across c and 0.02 along c).", "The polarisations' onsets lie close together: their spread, from where one reaches 1 per μm to where all do, is 0.02 eV.", "Up to 11 eV, the mean ε₂, smoothed by 0.1 eV, has peaks of 4.3 at 4.2 eV, 7.4 at 5.7 eV and 7.8 at 8.5 eV.", "Spin–orbit coupling, which is left out, narrows the least direct gap by 0.43 eV, and may move the onsets by as much. A solar cell's efficiency could be far from this one.", "The remaining notes are on the crystal's structure and ground state.", "Without spin–orbit coupling, a wide gap in r²SCAN of an oxide of Bi is typically within about 10% of the measured edge of absorption."]}, "run_times": {"this_property": ["HSE06 single point with band energies (12 atoms, 75 k-points, bands at 4 k-points): 31 s on 16 vCPUs (Intel Xeon).", "r²SCAN single point with independent-particle optics (12 atoms, 128 k-points, 92 bands, k·p interpolation between the k-points): 52 s on 4 vCPUs (Intel Xeon).", "r²SCAN single point with independent-particle optics (12 atoms, 128 k-points, 1 k-point for the optics, 29 empty bands): 21 s on 4 vCPUs (Intel Xeon).", "Together these used 13 vCPU-minutes."]}}